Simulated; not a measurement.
{"formula": "Ag2ZnSiS4", "space_group": "Pmn2_1", "property": "point defect", "of": {"defect": "Si vacancy"}, "method": {"name": "r²SCAN supercell at one k-point, searched from several starting structures in PBEsol, corrected for its size, and set against HSE06's band edges", "program": "VASP 6.6.1, with our DFT code for the band edges and the permittivity, and pydefect 0.10.1 for the correction"}, "notes": ["Charges from +2 to −4 were calculated, in a supercell of 48 atoms whose images lie 9.5 Å apart. There, at one mean-value k-point, away from Γ, VASP relaxed 53 defect structures with PBEsol, and then, with r²SCAN, the best at each charge that the defect held. A relaxation stops, often at its first step in the second functional, once it is predicted to gain under 4 meV more in the first or 8 meV in the second, and that gain is counted. One that runs out of steps may have up to 50 meV left. The size correction (after Kumagai and Oba) uses a static permittivity of 7.9 to 8.8 by axis.", "The remaining notes are on the crystal's structure and ground state.", "r²SCAN puts Cu's and Ag's filled d levels too high, so such a compound's gap is typically 0.6 to 1.1 eV too narrow, and can close."], "caution": "Some of these results are doubtful; see the notes after them.", "structure": {"cell": {"a": 7.321, "b": 7.045, "c": 6.444}, "sites": [["Ag", "4b", 0.2395, 0.1662, 0], ["Zn", "2a", 0, 0.3614, 0.4809], ["Si", "2a", 0, 0.6637, 0.9849], ["S", "2a", 0, 0.3909, 0.8452], ["S", "2a", 0, 0.6522, 0.3152], ["S", "4b", 0.2387, 0.8196, 0.8904]], "relaxed_in": "r²SCAN", "starting_structure": "a calculated one from the Open Quantum Materials Database"}, "values": {"host_band_gap_eV": 2.54, "stable_charges": null, "transition_levels": [{"charges": "+2/+1", "above_valence_band_eV": 0.47, "below_conduction_band_eV": 2.07}, {"charges": "+1/0", "above_valence_band_eV": null, "below_conduction_band_eV": null}, {"charges": "0/-1", "above_valence_band_eV": null, "below_conduction_band_eV": null}, {"charges": "-1/-2", "above_valence_band_eV": 1.45, "below_conduction_band_eV": 1.09}, {"charges": "-2/-4", "above_valence_band_eV": 2.39, "below_conduction_band_eV": 0.15}], "formation_energy_with_fermi_level_at_valence_band_top_eV": {"+2": 1.06, "+1": 1.53, "0": null, "-1": 3.74, "-2": 5.18, "-3": 7.58, "-4": 9.97}, "formation_energy_with_fermi_level_in_mid_gap_eV": null, "growth_for_these_energies": {"favours_the_defect": "most", "chemical_potentials_from_elements_at_0_K_eV": {"Si": -2.31}, "in_equilibrium_with": ["elemental S", "solid ZnS from the Materials Project", "solid Ag₁₀Si₃S₁₁ from the Materials Project"]}, "opposite_growth": {"chemical_potentials_from_elements_at_0_K_eV": {"Si": -1.15}, "in_equilibrium_with": ["elemental Ag", "solid SiS₂ from the Materials Project", "solid ZnS from the Materials Project"], "adds_to_formation_energy_eV": 1.16}, "unpaired_electrons": {"+2": 0, "+1": 1, "0": 0, "-1": 1, "-2": 0, "-4": 0}}, "ground_state": {"method": "r²SCAN", "program": "our DFT code", "energy_above_hull_meV_per_atom": 14, "magnetic_order": "none"}, "notes_on_the_results": {"notes": ["Aligned by the mean electrostatic potential, HSE06's valence-band top lies 0.50 eV below r²SCAN's, and its conduction-band bottom 0.20 eV above r²SCAN's, whose gap is 1.84 eV with the supercell's settings. Unless it is said below, a deep level stays put while those edges move, so its depth changes by that edge's shift.", "The level (−2/−4) takes more than one electron at once, but there the charge −3 lies 0.00 eV higher, so near that a negative U isn't shown.", "At a charge of −4, its 4 nearest S (at first 2.12 to 2.15 Å away) move by under 0.05 Å on average. At a charge of −2, one Ag atom nearby moves 2.1 Å towards the site, and then has 5 S at 2.48 to 2.85 Å and 1 Zn at 2.90 Å, and two S have formed a bond of 2.10 Å. At a charge of −1, with one unpaired electron and 50% of the atoms' spin on two S and one Ag, one Ag atom nearby moves 2.3 Å towards the site, and then has 6 S at 2.53 to 3.06 Å and 1 Zn at 2.85 Å, and two S have formed a bond of 2.09 Å. At a charge of +1, with one unpaired electron and 73% of the atoms' spin on two S, one S atom nearby moves 2.1 Å, into the empty site, and then has 2 S at 2.07 Å. At a charge of +2, one S atom nearby moves 2.2 Å, into the empty site, and then has 3 S at 2.08 to 2.11 Å.", "At a charge of 0 it or the atoms near it can rearrange, but the best such structure that was found misses being stable by 0.19 eV where it comes nearest: one S atom nearby moves 1.8 Å towards the site, and then has 2 S at 2.03 to 2.13 Å.", "The following capture's numbers are only for information, and aren't settled, since the energy of one of its two charges isn't. At a charge of 0 the defect can capture a hole from the valence-band top, which frees 1.29 eV. The atoms then rearrange, by 26.9 amu^½ Å in mass-weighted distance, and give 0.90 eV to phonons, so the emission peaks at 0.40 eV. Of that relaxation, 0.12 eV is the correction for the cell's size, mostly for the ions' polarisation beyond it. The motion and its forces are only those within the cell. An atom moves by 1.5 Å or more, so that distance is too long if a like site lies nearer. By the forces that set off that motion, the phonons' mean energy is 12 meV, and so the Huang–Rhys factor is 75. That makes the band 0.24 eV wide at half its height in the cold, and 0.51 eV at 300 K. The two states' parabolas cross 0.04 eV up, which is the classical barrier to capture without light. Any error in HSE06's gap passes into these energies. This capture is at the level (+1/0), 1.29 eV above the valence-band top and 1.25 eV below the conduction-band bottom. That isn't among the levels above, since the state at a charge of 0 misses being stable by 0.19 eV where it comes nearest. In that state, one S atom nearby moves 1.8 Å towards the site, and then has 2 S at 2.03 to 2.13 Å.", "At a charge of −2 at least one starting structure didn't settle, or rearranged the whole cell, and is left out. At a charge of −2 or above, the vacancy's holes can bond the anions around it in many ways. So further starting structures brought those anions together, or moved one towards the empty site. The most promising new structures, if any, were also relaxed in r²SCAN, and count where it finds them clearly lower. A still lower one isn't ruled out. That near the conduction-band bottom, and at so high a charge, (−2/−4) may not lie in the gap at all, given the error of the correction for the cell's size.", "The closed shell at a charge of 0 came out unstable beside a stable open one, from whose structure it wasn't started. So a lower form or spin of it may have been missed, and its energy and levels aren't settled. That charge may be the lowest in mid-gap, so the energy there isn't settled. With the Fermi level at the conduction-band bottom, Zn on Si's site and a distant vacancy of Zn together cost 3.7 eV less, so there this vacancy may turn into such a pair.", "These numbers aren't settled, and are only for information. The charges that came out stable are +2, +1, −1, −2 and −4. With the Fermi level at the valence-band top, the formation energy came out at 2.83 eV at a charge of 0. Counted from the valence-band top, the runs put the level (+1/−1) at 1.10 eV. In mid-gap the formation energy came out at 2.47 eV.", "With the Fermi level less than 0.05 eV below the conduction-band bottom its energy is below zero, so it would form until it had pushed the Fermi level back.", "The size correction reaches 4.3 eV, so the energy at a charge of −3 and −4 is less sure. The level (+2/+1) lies inside r²SCAN's own valence band, and would leave the gap if it moved with that edge to HSE06's. The level (−2/−4) lies inside r²SCAN's own conduction band, and would leave the gap if it moved with that edge to HSE06's. At a charge of +2 it has in effect become S on Si's site beside a vacancy of S. No barrier to that change was calculated, so a plain vacancy may persist, with other levels. Only the nearest neighbours are listed, so longer bonds may be left out. HSE06 often makes so wide a gap too narrow, by a few tenths of an eV or, in the widest, by over 2 eV, so levels may lie further from one edge or both than is given, and one just inside the true gap may be missed. The edges' error also passes into the formation energies of charged states, and of those with a shallow or localised carrier.", "The remaining notes are on the crystal's structure and ground state.", "The crystal lies 14 meV per atom above another structure of this formula, one from the Materials Project in space group Pc."], "on_the_method": {"known_error": "This sort of defect wasn't checked systematically, but donors' levels deeper than 0.1 eV were 0.4 eV from measured ones on average, and anion vacancies' 0.6 eV; formation energies were 0.5 eV off for Schottky and Frenkel pairs, nearly all in halides, and a like calculation of neutral oxygen vacancies was 0.8 eV off."}}, "run_times": {"this_property": ["Our DFT code, r²SCAN single point (16 atoms, 36 k-points): 12 s on 4 vCPUs (AMD EPYC).", "Our DFT code, HSE06 single point (16 atoms, 36 k-points): 84 s on 16 vCPUs (AMD EPYC).", "Our DFT code, r²SCAN single point with band energies (16 atoms, 54 k-points, bands at 4 k-points): 16 s on 4 vCPUs (AMD EPYC).", "Our DFT code, r²SCAN DFPT Γ-point phonons, permittivity and Born charges with their ground state (16 atoms, 48 k-points, 150-point k-mesh for the density and further k-points of its own for the field's response): 2.2 min on 16 vCPUs (AMD EPYC).", "pydefect, finite-size charge corrections, 58 runs: 2 to 3 s each on 4 vCPUs, summing to 2.2 min.", "Its runs, timed or not, include those on the perfect crystal, and any on an element, but not those behind its hull of competing phases."]}}